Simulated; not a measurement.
{"formula": "PbCo2(HPO4)(PO4)(OH)·H2O", "space_group": "P2_1/m", "property": "band gap", "method": {"name": "HSE06, without phonons or spin–orbit coupling, but for the values that name the coupling", "program": "dft", "known_error": "In our tests on 44 magnetic insulators of 3d metals, HSE06 missed the measured gap, mostly an edge of absorption, by 0.7 eV on average, and was usually too wide."}, "notes": ["Excitations within a partly filled d shell can absorb light far below this gap.", "That is with the moments along c, and is only an estimate, since a magnet's band edges may be other states in the two methods.", "Coordinates of k are in the reciprocal axes of the conventional cell.", "The remaining notes are on the crystal's structure and ground state.", "r²SCAN+U can choose the wrong magnetic order, or give one to a crystal that really has none."], "caution": "The crystal's structure or ground state is in some doubt; see the notes after the results.", "values": {"band_gap_eV": 4.78, "gap_type": "direct", "valence_top_at": "zone-boundary point k = (0.5, 0, 0)", "conduction_bottom_at": "zone-boundary point k = (0.5, 0, 0)", "least_direct_gap_eV": 4.78, "band_gap_with_spin_orbit_eV": 4.75, "sizes_of_the_largest_moments_within_atomic_spheres_μB": {"Co": 2.64}}, "structure": {"cell": {"a": 7.45, "b": 6.302, "c": 8.927, "beta": 114.03}, "sites": [["Pb", "2e", 0.4905, 0.25, 0.2651], ["Co", "2a", 0, 0, 0], ["Co", "2c", 0, 0, 0.5], ["H", "2e", 0.0521, 0.25, 0.2849], ["H", "2e", 0.2531, 0.25, 0.4623], ["H", "2e", 0.589, 0.25, 0.8825], ["H", "2e", 0.8075, 0.25, 0.1087], ["P", "2e", 0.2741, 0.25, 0.8248], ["P", "2e", 0.7106, 0.25, 0.6614], ["O", "2e", 0.1078, 0.25, 0.4123], ["O", "2e", 0.1793, 0.25, 0.9485], ["O", "2e", 0.4961, 0.25, 0.5347], ["O", "2e", 0.5052, 0.25, 0.9424], ["O", "2e", 0.842, 0.25, 0.5634], ["O", "2e", 0.9361, 0.25, 0.1075], ["O", "4f", 0.2341, 0.0472, 0.7229], ["O", "4f", 0.2509, 0.5525, 0.2265]], "relaxed_in": "r²SCAN+U (U = 2.3 eV on Co)", "starting_structure": "a measured one from the Crystallography Open Database"}, "ground_state": {"method": "r²SCAN+U", "program": "dft", "energy_above_hull_meV_per_atom": 0, "band_gap_eV": 3.58, "band_gap_with_spin_orbit_eV": 3.55, "magnetic_order": "ferrimagnetic", "kind_of_order_is_decided_in_this_method": false}, "notes_on_the_results": {"notes": ["Both edges belong to the minority spin.", "The gap with spin–orbit coupling is HSE06's, less the 0.03 eV that the coupling takes from the gap in r²SCAN+U on this structure.", "The remaining notes are on the crystal's structure and ground state.", "The magnetic order is undecided, since the lowest states are too close to rank with confidence."]}, "run_times": {"this_property": ["HSE06 single point with band energies (38 atoms, 18 k-points, bands at 7 k-points, spin-polarised): 2.5 min on 16 vCPUs (AMD EPYC)."]}}